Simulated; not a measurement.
{"material": "amorphous SiO₂/largely crystalline HfO₂ with an oxide layer of 50% Sc and 50% Y", "family": "dipole layers between amorphous silica and largely crystalline hafnia", "design": {"dopant": "Y", "codopant": "Sc", "share": 50}, "added_cations_1e14_per_cm2": {"Sc": 3.63, "Y": 3.63}, "method": "Learned potentials made this structure. NEP89 quenched the two films, and PET-MAD relaxed them, and then, with every mass set to 25 u, melted the middle of the stack at 5000 K, held it at 3200 K for 4.5 ps, cooled it to 1400 K in 9 ps and then to 100 K, and relaxed it. r²SCAN at 500 eV (PAW, Γ point, dipole correction) then relaxed it for up to 12 steps, towards 0.12 eV/Å. Atoms tagged 0 stayed where the potentials put them, and those tagged 2 moved as one body. The undoped stacks' and crystalline oxides' values were calculated beforehand in the DFT code, with the same PAW files. A threshold shift is the vacuum step of a blank, which is the same stack with a layer of HfO₂, less this stack's.", "check_against_measurements": "This method missed its check: for six elements, differences between mean shifts were 0.32 V off, where 0.25 was allowed and predicting no change gives 0.44. That supports a large change's direction, and not its size. The other quantities are unchecked. Measured with Sc alone, in other stacks: −0.05 V for a whole film of its oxide, with fixed charge taken out (Adachi et al., ECS Transactions 11(4), 157, 2007). Measured with Y alone, in other stacks: −0.14 V for 0.1 nm of its oxide, and −0.22 V for 0.7 nm (Zheng et al., IEEE Transactions on Electron Devices, 2022).", "limits": "There is no silicon channel, gate metal or fixed charge, and the layer was put at the interface by hand. The potentials have no explicit long-range electrostatics. PET-MAD's energies favour large dipoles more than r²SCAN's do, so it probably exaggerates differences between layers. The slab's free faces can set its gap. The melt's height is fixed by an assumed volume for each oxide, which the added thickness mostly repeats.", "note": "This is one small glass. Its step scatters from glass to glass by 0.6 to 1.2 V, depending on the layer, so only the mean of many is a prediction. A state's shares are as the DFT code divides it among the atoms, and another division would give other shares.", "zero_of_the_shifts": "The blank only adds HfO₂ to HfO₂, which should shift nothing, yet its vacuum step lies 0.26 ± 0.05 V from that of the stack with no layer, for an unknown cause. So the zero of these shifts is unsure by about that much, and those from the blank were mostly more negative than the measured ones.", "threshold_shift_of_all_cells_V": {"mean": -0.287, "standard_error": 0.081, "cells": 128, "mean_from_the_stack_with_no_layer": -0.023}, "r2SCAN": {"vacuum_step_hafnia_less_silica_eV": -3.05, "slab_gap_eV": 3.293, "highest_filled_state_shares": {"O": 0.95, "Si": 0.05, "Hf": 0.0, "Y": 0.0, "Sc": 0.0}, "lowest_empty_state_shares": {"O": 0.39, "Si": 0.0, "Hf": 0.61, "Y": 0.0, "Sc": 0.0}, "threshold_shift_V": 1.26, "largest_force_left_eV_per_angstrom": 0.114, "dopants": {"Sc": {"effective_coordination_number": 4.55, "oxygen_bond_angstrom": 2.029, "share_of_its_oxygens_on_Si": 0.65, "share_of_its_oxygens_on_Hf": 0.41}, "Y": {"effective_coordination_number": 5.55, "oxygen_bond_angstrom": 2.29, "share_of_its_oxygens_on_Si": 0.65, "share_of_its_oxygens_on_Hf": 0.45}}, "Si_O_Si_bridges": 37, "oxygens_on_one_Si": 22, "O_O_bonds": 0}, "structure_from_the_learned_potentials": {"cell_angstrom": [10.5, 10.5, 29.0], "elements": "O O Si O Si O Si O O O O Si O Si O O Si O O O O O O Si O O O O Si O O O Si Si Si O O Si O O Si O Si O O Si Si O O Si O Si Si O Si Si O O O O O O O O O O O Si O O Si Si Hf O O Hf O Hf Hf O O O O O O Hf O Hf O O O O O Hf Hf O Hf Hf O O Hf Hf O O Hf Hf Hf O O Hf O Hf O O O O O O Hf Hf O O O Hf O Hf O O O O O O O O O O O O Hf O O O Hf Hf O Y Sc O O Sc Y Sc O O O Sc Y Y O O O O O O", "tags": "11100011000100101010111111001111011110100100110001010000101110011011010122222211221222221121222212211121121121211122221212121121112111112112112111111111111111111111", "positions_angstrom": [[7.17, 2.981, 10.375], [2.414, 4.321, 14.267], [0.779, 6.195, 10.769], [10.055, 2.446, 8.99], [4.059, 4.326, 6.04], [10.076, 6.903, 7.832], [9.743, 6.716, 15.694], [9.987, 4.184, 18.469], [9.13, 8.247, 5.953], [6.52, 6.773, 7.795], [8.006, 0.011, 5.885], [6.652, 7.023, 13.217], [5.602, 4.932, 5.974], [1.937, 6.441, 5.732], [1.427, 7.298, 9.748], [5.473, 0.71, 6.623], [4.996, 6.493, 10.725], [7.048, 4.171, 8.027], [5.277, 6.844, 12.374], [9.766, 10.467, 7.738], [9.2, 0.397, 10.227], [5.541, 7.821, 9.922], [4.447, 7.532, 14.789], [3.934, 9.081, 14.9], [4.846, 2.982, 9.148], [10.052, 7.083, 11.306], [3.003, 5.303, 5.194], [2.064, 6.485, 7.357], [9.288, 10.498, 11.784], [5.284, 2.101, 12.788], [2.101, 3.118, 9.437], [1.312, 5.721, 12.243], [3.913, 1.186, 6.467], [8.609, 7.658, 11.195], [6.231, 3.828, 9.41], [8.211, 0.892, 12.631], [3.481, 6.127, 11.003], [9.46, 9.825, 6.248], [5.844, 5.226, 10.178], [7.665, 1.368, 8.08], [1.809, 9.397, 5.99], [8.158, 7.796, 9.661], [6.841, 5.403, 6.972], [6.835, 9.361, 7.999], [8.483, 9.076, 11.925], [0.562, 3.275, 9.998], [6.793, 7.977, 8.854], [0.389, 10.054, 5.464], [3.007, 0.001, 5.757], [5.082, 1.208, 14.088], [3.948, 2.685, 5.748], [3.37, 2.987, 8.48], [1.074, 7.456, 8.193], [0.328, 6.162, 5.427], [9.141, 1.09, 8.754], [9.542, 6.713, 6.305], [0.291, 2.972, 15.546], [3.537, 4.511, 7.521], [4.574, 10.193, 13.827], [9.422, 5.553, 14.526], [0.304, 4.897, 9.917], [3.166, 1.264, 7.912], [1.465, 8.93, 7.552], [0.421, 2.868, 11.545], [4.642, 9.574, 16.301], [2.218, 7.992, 5.228], [0.14, 10.288, 12.624], [7.987, 4.734, 14.451], [8.254, 5.712, 6.192], [2.36, 9.057, 14.633], [6.946, 0.243, 7.129], [10.23, 1.578, 16.151], [9.83, 8.836, 23.368], [2.826, 2.338, 21.8], [8.075, 4.742, 23.795], [8.078, 0.928, 22.28], [9.824, 2.34, 21.797], [4.577, 0.928, 22.283], [4.564, 5.213, 18.366], [8.056, 3.732, 19.976], [2.826, 7.586, 21.783], [1.078, 9.98, 23.8], [7.564, 3.797, 15.695], [8.081, 9.984, 23.801], [9.828, 5.059, 21.981], [6.328, 8.837, 23.372], [6.326, 10.313, 21.991], [1.08, 6.174, 22.263], [6.728, 5.791, 14.307], [8.34, 6.529, 16.573], [4.574, 9.984, 23.806], [1.249, 6.419, 20.128], [9.833, 7.586, 21.78], [2.828, 3.592, 23.381], [6.327, 3.595, 23.376], [8.076, 2.298, 23.752], [2.96, 2.47, 19.648], [9.826, 3.593, 23.379], [9.829, 10.313, 21.985], [4.474, 4.153, 16.621], [4.507, 10.279, 18.265], [8.038, 10.32, 18.174], [4.579, 2.296, 23.757], [4.59, 6.446, 20.151], [6.269, 7.83, 19.733], [1.078, 0.927, 22.279], [8.177, 5.353, 18.474], [0.601, 6.134, 16.382], [1.078, 7.538, 23.739], [9.921, 8.206, 19.791], [1.078, 4.736, 23.797], [1.034, 5.576, 18.241], [2.267, 3.891, 18.325], [7.819, 6.382, 20.128], [6.328, 5.06, 21.975], [8.081, 7.544, 23.734], [6.323, 2.339, 21.796], [2.83, 5.057, 21.983], [2.849, 7.849, 19.688], [8.078, 6.177, 22.261], [3.096, 1.322, 18.04], [4.579, 4.741, 23.797], [9.927, 9.628, 18.266], [2.828, 8.835, 23.371], [1.018, 1.567, 19.891], [6.0, 2.795, 16.375], [1.074, 2.293, 23.753], [6.136, 6.529, 18.066], [1.079, 0.665, 16.388], [8.047, 8.989, 19.842], [6.33, 7.59, 21.782], [6.217, 1.382, 17.9], [1.204, 9.094, 20.036], [4.579, 3.732, 19.758], [9.37, 1.638, 17.606], [9.944, 8.164, 15.018], [4.581, 7.543, 23.734], [8.054, 1.191, 19.948], [6.349, 2.59, 19.673], [2.828, 10.311, 21.987], [6.281, 9.185, 18.189], [4.546, 9.001, 19.917], [4.578, 6.176, 22.262], [9.624, 2.524, 19.573], [6.937, 8.363, 14.06], [3.222, 6.095, 13.232], [7.153, 2.504, 12.21], [9.808, 6.711, 18.557], [9.504, 0.695, 15.019], [7.845, 10.224, 14.419], [6.398, 7.881, 16.219], [1.291, 10.457, 18.342], [4.281, 1.966, 15.304], [4.64, 1.194, 20.098], [2.793, 9.209, 18.114], [0.548, 9.744, 14.508], [0.369, 3.998, 13.365], [2.55, 3.079, 16.032], [6.52, 3.976, 18.102], [7.783, 9.632, 16.317], [6.552, 1.245, 14.888], [8.325, 3.822, 13.179], [2.959, 6.462, 18.115], [7.707, 6.654, 12.068]]}, "structure_after_r2SCAN": {"cell_angstrom": [10.5, 10.5, 29.0], "elements": "O O Si O Si O Si O O O O Si O Si O O Si O O O O O O Si O O O O Si O O O Si Si Si O O Si O O Si O Si O O Si Si O O Si O Si Si O Si Si O O O O O O O O O O O Si O O Si Si Hf O O Hf O Hf Hf O O O O O O Hf O Hf O O O O O Hf Hf O Hf Hf O O Hf Hf O O Hf Hf Hf O O Hf O Hf O O O O O O Hf Hf O O O Hf O Hf O O O O O O O O O O O O Hf O O O Hf Hf O Y Sc O O Sc Y Sc O O O Sc Y Y O O O O O O", "tags": "11100011000100101010111111001111011110100100110001010000101110011011010122222211221222221121222212211121121121211122221212121121112111112112112111111111111111111111", "positions_angstrom": [[7.16, 2.959, 10.352], [2.288, 4.226, 14.225], [0.752, 6.209, 10.762], [10.055, 2.446, 8.99], [4.059, 4.326, 6.04], [10.076, 6.903, 7.832], [9.559, 6.718, 15.64], [9.806, 4.16, 18.418], [9.13, 8.247, 5.953], [6.52, 6.773, 7.795], [8.006, 0.011, 5.885], [6.579, 6.976, 13.16], [5.602, 4.932, 5.974], [1.937, 6.441, 5.732], [1.415, 7.304, 9.751], [5.473, 0.71, 6.623], [4.957, 6.462, 10.663], [7.048, 4.171, 8.027], [5.222, 6.82, 12.307], [9.766, 10.467, 7.738], [9.157, 0.383, 10.22], [5.514, 7.802, 9.894], [4.25, 7.519, 14.707], [3.783, 9.079, 14.834], [4.837, 2.98, 9.145], [10.049, 7.126, 11.315], [3.003, 5.303, 5.194], [2.064, 6.485, 7.357], [9.203, 10.508, 11.775], [5.14, 2.1, 12.73], [2.092, 3.14, 9.425], [1.27, 5.729, 12.242], [3.913, 1.186, 6.467], [8.589, 7.658, 11.211], [6.224, 3.819, 9.391], [8.089, 0.877, 12.597], [3.454, 6.03, 10.935], [9.46, 9.825, 6.248], [5.857, 5.211, 10.174], [7.665, 1.368, 8.08], [1.809, 9.397, 5.99], [8.144, 7.8, 9.681], [6.841, 5.403, 6.972], [6.835, 9.361, 7.999], [8.422, 9.071, 11.954], [0.557, 3.281, 9.987], [6.793, 7.977, 8.854], [0.389, 10.054, 5.464], [3.007, 0.001, 5.757], [4.932, 1.185, 14.016], [3.948, 2.685, 5.748], [3.364, 2.988, 8.467], [1.074, 7.456, 8.193], [0.328, 6.162, 5.427], [9.141, 1.09, 8.754], [9.542, 6.713, 6.305], [0.064, 3.004, 15.502], [3.537, 4.511, 7.521], [4.468, 10.154, 13.753], [9.26, 5.543, 14.484], [0.263, 4.903, 9.931], [3.166, 1.264, 7.912], [1.465, 8.93, 7.552], [0.402, 2.861, 11.53], [4.505, 9.546, 16.238], [2.218, 7.992, 5.228], [0.047, 10.34, 12.63], [7.85, 4.683, 14.416], [8.254, 5.712, 6.192], [2.206, 9.174, 14.675], [6.946, 0.243, 7.129], [10.018, 1.607, 16.102], [9.634, 8.821, 23.294], [2.63, 2.324, 21.725], [7.879, 4.728, 23.72], [7.883, 0.913, 22.205], [9.629, 2.326, 21.722], [4.381, 0.913, 22.208], [4.37, 5.174, 18.289], [7.867, 3.7, 19.909], [2.631, 7.571, 21.709], [0.882, 9.965, 23.726], [7.404, 3.78, 15.677], [7.885, 9.97, 23.726], [9.633, 5.044, 21.906], [6.133, 8.822, 23.298], [6.131, 10.298, 21.916], [0.884, 6.159, 22.188], [6.581, 5.724, 14.232], [8.163, 6.52, 16.524], [4.379, 9.969, 23.731], [1.054, 6.402, 20.062], [9.637, 7.572, 21.706], [2.633, 3.577, 23.307], [6.132, 3.58, 23.302], [7.88, 2.284, 23.678], [2.772, 2.445, 19.573], [9.631, 3.578, 23.304], [9.634, 10.298, 21.91], [4.273, 4.077, 16.582], [4.333, 10.246, 18.189], [7.852, 10.291, 18.104], [4.384, 2.282, 23.682], [4.396, 6.417, 20.084], [6.08, 7.794, 19.656], [0.882, 0.912, 22.204], [7.989, 5.315, 18.4], [0.416, 6.145, 16.335], [0.882, 7.523, 23.664], [9.74, 8.188, 19.714], [0.883, 4.722, 23.722], [0.844, 5.554, 18.17], [2.069, 3.862, 18.277], [7.613, 6.34, 20.054], [6.132, 5.045, 21.9], [7.885, 7.529, 23.66], [6.128, 2.324, 21.722], [2.634, 5.042, 21.908], [2.666, 7.827, 19.609], [7.883, 6.162, 22.186], [2.939, 1.304, 17.976], [4.384, 4.726, 23.722], [9.752, 9.608, 18.19], [2.632, 8.82, 23.296], [0.83, 1.536, 19.83], [5.824, 2.754, 16.305], [0.878, 2.279, 23.679], [5.93, 6.5, 17.986], [0.904, 0.76, 16.375], [7.868, 8.955, 19.775], [6.134, 7.575, 21.708], [6.029, 1.352, 17.832], [1.027, 9.077, 19.966], [4.389, 3.704, 19.693], [9.139, 1.633, 17.546], [9.76, 8.167, 14.974], [4.386, 7.528, 23.66], [7.861, 1.165, 19.892], [6.154, 2.563, 19.601], [2.632, 10.296, 21.913], [6.104, 9.155, 18.138], [4.358, 8.972, 19.849], [4.383, 6.161, 22.187], [9.428, 2.497, 19.506], [6.81, 8.307, 14.025], [3.204, 5.947, 13.162], [7.022, 2.475, 12.166], [9.617, 6.677, 18.513], [9.324, 0.67, 15.002], [7.686, 10.188, 14.345], [6.208, 7.864, 16.154], [1.112, 10.44, 18.283], [4.114, 1.911, 15.234], [4.456, 1.167, 20.04], [2.614, 9.189, 18.039], [0.383, 9.755, 14.489], [0.255, 4.001, 13.307], [2.354, 2.985, 15.98], [6.326, 3.948, 18.046], [7.589, 9.617, 16.258], [6.4, 1.236, 14.824], [8.209, 3.757, 13.165], [2.766, 6.433, 18.048], [7.7, 6.63, 12.073]]}, "run_times": ["melt and quench of 2 cells with the learned potential PET-MAD, 64 runs (164 atoms): 2,066 to 5,312 s each on 4 vCPUs (AMD EPYC, Intel Xeon).", "r²SCAN relaxation, 128 runs (164 atoms): 88 to 698 s each on 16 vCPUs (AMD EPYC, Intel Xeon).", "HSE06 single point, 4 runs (164 atoms): 453 to 908 s each on 16 vCPUs (AMD EPYC, Intel Xeon)."]}